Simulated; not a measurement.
{"material": "amorphous Hf₀.₇Ti₀.₃O₁.₄₅N₀.₃₆ on monolayer WSe₂", "family": "amorphous insulators on monolayer channels", "design": {"channel": "WSe2", "host": "Hf", "guest": "Ti", "share": 0.3, "nitrogen": 0.2}, "what": "one cell of amorphous Hf₀.₇Ti₀.₃O₁.₄₅N₀.₃₆", "formula": "Hf26Ti11N14O53", "method": "Quenched from the melt with the learned potential PET-MAD, which also gave the vibrations, and relaxed with its cell in r²SCAN (our DFT code). The gap with vibrations is from one snapshot, so its difference from the gap at rest is noisy. A gap is at Γ. It passes over one filled level for every 20 anions, and up to as many empty ones that are spread over fewer than ten atoms. The optical permittivity is from r²SCAN in VASP.", "check_against_measurements": {"summary": "This method failed its check, against 20 barriers for holes by photoemission on MoS₂ and WS₂ of one or more layers. A change of insulator was 1.31 eV off (root mean square), where 0.5 was allowed and predicting no change gives 1.28. The values were 1.0 eV off, and the worst, one each of TiO₂ and ZnO, 2.5 eV. Three changes of channel on silica were 0.95 eV off, against 0.57. Six conduction edges by internal photoemission were from 0.4 eV too low to 1.4 eV too high. These figures are from before hydrogen was tethered to the anions in the melt. The channel's gap, which the barrier for electrons subtracts, is unchecked, as are the density, the permittivity and the bonds.", "properties": {}}, "caveats": ["By our own rule, a cell is partly crystallised if its cations' strongest Bragg peak is over half a perfect crystal's. Glassy ones have 0.15 to 0.4 of it, and some lie between.", "The hybrid's gaps of these glasses can miss those of real films by about 2 eV either way. Silica's is 9.9 eV against a measured 8.9 (Afanas'ev and Stesmans, 2000)."], "quench_ps": 13.8, "partly_crystallised": false, "density_g_cm3": 7.931, "optical_permittivity_zz": 5.177, "gap_ev": {"r2scan": 2.964, "hse06": 3.915, "dielectric_dependent_pbe0": 4.199, "dielectric_dependent_pbe0_with_vibrations": 4.004}, "cations": {"Hf": {"anions_around": 6.538, "median_bond_angstrom": 2.129}, "Ti": {"anions_around": 5.727, "median_bond_angstrom": 2.007}}, "largest_force_left_ev_angstrom": 0.043, "structure_from_learned_potential": {"lattice_angstrom": [[10.853, 0.0, 0.0], [0.0, 10.853, 0.0], [0.0, 0.0, 10.853]], "sites_fractional": [["Hf", 0.5819, 0.0106, 0.5607], ["O", 0.1445, 0.3994, 0.3226], ["O", 0.7549, 0.6423, 0.3071], ["Hf", 0.8722, 0.9932, 0.6528], ["O", 0.0759, 0.1904, 0.2478], ["N", 0.9548, 0.9645, 0.4891], ["O", 0.0062, 0.8888, 0.7258], ["Ti", 0.0538, 0.2963, 0.637], ["O", 0.9238, 0.2741, 0.4955], ["O", 0.4721, 0.0481, 0.9341], ["O", 0.4232, 0.5197, 0.0617], ["O", 0.1849, 0.6259, 0.1516], ["O", 0.4297, 0.2894, 0.572], ["N", 0.8385, 0.914, 0.2556], ["Ti", 0.6158, 0.5797, 0.3865], ["Hf", 0.9653, 0.3313, 0.3269], ["Ti", 0.5367, 0.399, 0.1075], ["O", 0.6636, 0.399, 0.4992], ["Hf", 0.272, 0.4115, 0.4793], ["Hf", 0.3718, 0.6377, 0.2053], ["O", 0.3519, 0.2885, 0.34], ["Hf", 0.5006, 0.1107, 0.1085], ["Hf", 0.8618, 0.9435, 0.0746], ["O", 0.6536, 0.1647, 0.451], ["N", 0.2327, 0.5266, 0.8822], ["O", 0.5122, 0.7865, 0.8533], ["O", 0.1576, 0.398, 0.0697], ["Hf", 0.0662, 0.5501, 0.0001], ["O", 0.6951, 0.0448, 0.1089], ["O", 0.8421, 0.3133, 0.927], ["O", 0.2421, 0.9892, 0.6582], ["O", 0.247, 0.9327, 0.9421], ["Hf", 0.9172, 0.7538, 0.8216], ["Hf", 0.6294, 0.7353, 0.7174], ["O", 0.2938, 0.7415, 0.7737], ["Ti", 0.0823, 0.6148, 0.3149], ["N", 0.5665, 0.4671, 0.2581], ["N", 0.0619, 0.9478, 0.1258], ["Ti", 0.8086, 0.535, 0.1496], ["Hf", 0.1861, 0.802, 0.0722], ["O", 0.8541, 0.4196, 0.6783], ["Hf", 0.0059, 0.0196, 0.3079], ["Hf", 0.5364, 0.3065, 0.383], ["Hf", 0.1226, 0.8738, 0.5402], ["Ti", 0.3212, 0.1258, 0.5919], ["O", 0.5221, 0.0015, 0.2631], ["Hf", 0.7479, 0.4671, 0.8578], ["N", 0.3429, 0.5403, 0.6354], ["O", 0.6108, 0.2454, 0.9888], ["Ti", 0.9777, 0.2165, 0.8761], ["Hf", 0.3783, 0.9098, 0.7986], ["Hf", 0.3415, 0.958, 0.331], ["Hf", 0.5277, 0.1984, 0.8251], ["O", 0.3821, 0.3015, 0.8283], ["O", 0.3001, 0.816, 0.2286], ["O", 0.4536, 0.478, 0.4483], ["O", 0.555, 0.5494, 0.8043], ["N", 0.7027, 0.9216, 0.4544], ["N", 0.0429, 0.7679, 0.3636], ["O", 0.3031, 0.8349, 0.4731], ["O", 0.8814, 0.539, 0.9785], ["O", 0.4937, 0.6992, 0.3402], ["N", 0.9307, 0.1668, 0.7163], ["O", 0.774, 0.6333, 0.7841], ["N", 0.1165, 0.4549, 0.5931], ["O", 0.8578, 0.712, 0.5696], ["O", 0.6044, 0.2388, 0.2152], ["Ti", 0.7078, 0.0277, 0.3093], ["N", 0.1482, 0.1899, 0.9729], ["O", 0.9708, 0.5922, 0.1748], ["Ti", 0.2289, 0.3423, 0.9045], ["O", 0.3637, 0.7347, 0.036], ["O", 0.8274, 0.8072, 0.9708], ["O", 0.0135, 0.5943, 0.778], ["O", 0.42, 0.0631, 0.4721], ["O", 0.118, 0.6974, 0.5949], ["O", 0.4481, 0.0757, 0.7071], ["O", 0.307, 0.0791, 0.1716], ["O", 0.1923, 0.2332, 0.5537], ["O", 0.0625, 0.7335, 0.9572], ["O", 0.6697, 0.4839, 0.0296], ["O", 0.6394, 0.3355, 0.7419], ["Hf", 0.7644, 0.2684, 0.6008], ["Hf", 0.7763, 0.2256, 0.0923], ["O", 0.6921, 0.1058, 0.6804], ["N", 0.0898, 0.3332, 0.8041], ["O", 0.1762, 0.0119, 0.394], ["N", 0.839, 0.3788, 0.1951], ["Hf", 0.5178, 0.4567, 0.6353], ["O", 0.3976, 0.2788, 0.0922], ["Hf", 0.3998, 0.6243, 0.8931], ["Hf", 0.9511, 0.5581, 0.5942], ["Ti", 0.191, 0.5876, 0.7136], ["Hf", 0.2326, 0.2804, 0.1951], ["N", 0.5842, 0.6298, 0.562], ["O", 0.9006, 0.1109, 0.0051], ["O", 0.8499, 0.1475, 0.2781], ["O", 0.7592, 0.8679, 0.7352], ["Hf", 0.8486, 0.7938, 0.4038], ["O", 0.4949, 0.8537, 0.6292], ["O", 0.9598, 0.5174, 0.407], ["Ti", 0.1824, 0.0519, 0.0478], ["Hf", 0.3972, 0.6829, 0.5096], ["O", 0.2676, 0.5943, 0.3757]]}, "structure_after_r2scan": {"lattice_angstrom": [[10.64, 0.039, 0.077], [0.039, 11.229, 0.108], [0.077, 0.108, 10.886]], "sites_fractional": [["Hf", 0.577, 0.0307, 0.5684], ["O", 0.1322, 0.3921, 0.3115], ["O", 0.7381, 0.6599, 0.305], ["Hf", 0.8937, 0.9839, 0.6551], ["O", 0.0903, 0.1758, 0.24], ["N", 0.9631, 0.9349, 0.4894], ["O", 0.0236, 0.8795, 0.7259], ["Ti", 0.0428, 0.3085, 0.6267], ["O", 0.9142, 0.2658, 0.4989], ["O", 0.4962, 0.053, 0.9439], ["O", 0.4337, 0.5277, 0.09], ["O", 0.1683, 0.6426, 0.1597], ["O", 0.4322, 0.2892, 0.5658], ["N", 0.8369, 0.9097, 0.258], ["Ti", 0.6129, 0.5923, 0.4096], ["Hf", 0.9617, 0.3008, 0.3225], ["Ti", 0.5524, 0.4086, 0.1199], ["O", 0.6612, 0.409, 0.5208], ["Hf", 0.2674, 0.4044, 0.4672], ["Hf", 0.3595, 0.6493, 0.2104], ["O", 0.3604, 0.3012, 0.3303], ["Hf", 0.5064, 0.1249, 0.1144], ["Hf", 0.8614, 0.9482, 0.072], ["O", 0.6573, 0.1805, 0.4673], ["N", 0.2261, 0.5331, 0.8724], ["O", 0.5425, 0.7772, 0.8704], ["O", 0.17, 0.4047, 0.0646], ["Hf", 0.0726, 0.5551, 0.0135], ["O", 0.7049, 0.0562, 0.1116], ["O", 0.8548, 0.3151, 0.9194], ["O", 0.2182, 0.0116, 0.6406], ["O", 0.2586, 0.9508, 0.9603], ["Hf", 0.9182, 0.7392, 0.8237], ["Hf", 0.6305, 0.7351, 0.7055], ["O", 0.3181, 0.7677, 0.8], ["Ti", 0.0605, 0.5818, 0.3117], ["N", 0.6163, 0.4636, 0.2719], ["N", 0.0594, 0.9457, 0.1285], ["Ti", 0.7962, 0.5065, 0.2091], ["Hf", 0.1835, 0.8123, 0.0624], ["O", 0.8584, 0.416, 0.6783], ["Hf", 0.0082, 0.0126, 0.3084], ["Hf", 0.5467, 0.3172, 0.3912], ["Hf", 0.1444, 0.8733, 0.556], ["Ti", 0.3147, 0.1364, 0.5972], ["O", 0.5287, 0.0095, 0.2654], ["Hf", 0.7562, 0.4695, 0.8583], ["N", 0.3148, 0.5044, 0.627], ["O", 0.6164, 0.2522, 0.9888], ["Ti", 0.9905, 0.2191, 0.8687], ["Hf", 0.4199, 0.9099, 0.8301], ["Hf", 0.3517, 0.9543, 0.3327], ["Hf", 0.5346, 0.2008, 0.8269], ["O", 0.391, 0.3156, 0.8208], ["O", 0.2951, 0.8259, 0.2264], ["O", 0.4543, 0.4794, 0.443], ["O", 0.5418, 0.5404, 0.8129], ["N", 0.6963, 0.9369, 0.4592], ["N", 0.0004, 0.6914, 0.413], ["O", 0.3313, 0.8409, 0.4776], ["O", 0.9205, 0.5466, 0.9158], ["O", 0.4833, 0.6902, 0.3425], ["N", 0.9373, 0.1644, 0.7159], ["O", 0.7623, 0.6343, 0.7869], ["N", 0.0863, 0.4598, 0.5524], ["O", 0.7586, 0.6662, 0.5326], ["O", 0.6078, 0.2443, 0.2202], ["Ti", 0.7117, 0.0278, 0.3112], ["N", 0.1599, 0.2, 0.9698], ["O", 0.9501, 0.5857, 0.1658], ["Ti", 0.2353, 0.3541, 0.895], ["O", 0.3606, 0.7341, 0.0398], ["O", 0.8315, 0.8257, 0.9605], ["O", 0.9928, 0.632, 0.6903], ["O", 0.4129, 0.0698, 0.4764], ["O", 0.1959, 0.7032, 0.6051], ["O", 0.4279, 0.0887, 0.7215], ["O", 0.3142, 0.0908, 0.172], ["O", 0.1868, 0.2448, 0.5454], ["O", 0.072, 0.7297, 0.9466], ["O", 0.6941, 0.4792, 0.0411], ["O", 0.6415, 0.3399, 0.7527], ["Hf", 0.7593, 0.2676, 0.6127], ["Hf", 0.784, 0.2265, 0.0753], ["O", 0.6776, 0.115, 0.7006], ["N", 0.1003, 0.3415, 0.7859], ["O", 0.1764, 0.9907, 0.3889], ["N", 0.8588, 0.3543, 0.1796], ["Hf", 0.5019, 0.4524, 0.6476], ["O", 0.4085, 0.2896, 0.0898], ["Hf", 0.3971, 0.6337, 0.8942], ["Hf", 0.9086, 0.5499, 0.5543], ["Ti", 0.163, 0.5543, 0.6953], ["Hf", 0.2401, 0.2849, 0.1875], ["N", 0.5338, 0.6332, 0.5817], ["O", 0.9131, 0.11, 0.9965], ["O", 0.8598, 0.1353, 0.2972], ["O", 0.7839, 0.8499, 0.7102], ["Hf", 0.8306, 0.7957, 0.4102], ["O", 0.5225, 0.8878, 0.6681], ["O", 0.9037, 0.478, 0.3702], ["Ti", 0.1801, 0.0654, 0.0584], ["Hf", 0.359, 0.6632, 0.5084], ["O", 0.2532, 0.5817, 0.3676]]}, "run_times": ["r²SCAN and HSE06 on the channel in our DFT code, 2 runs (3 to 12 atoms): 24 to 45 s each on 16 vCPUs (AMD EPYC, Intel Xeon).", "melt, quench and vibrations of the glass with PET-MAD, 6 runs (104 atoms): 2,166 to 2,610 s each on 4 vCPUs (AMD EPYC).", "r²SCAN relaxation of the glass in our DFT code, 6 runs (104 atoms): 320 to 1,186 s each on 16 vCPUs (AMD EPYC, Intel Xeon).", "levels of the glass in our DFT code, once with HSE06 and twice with dielectric-dependent PBE0, 6 runs (104 atoms): 427 to 773 s each on 16 vCPUs (AMD EPYC, Intel Xeon).", "melt and quench of the film with PET-MAD, 16 runs (133 atoms): 2,144 to 3,457 s each on 4 vCPUs (AMD EPYC).", "relaxation of the sheet on the film with PET-MAD and D3, 16 runs (169 atoms): 366 to 717 s each on 4 vCPUs (AMD EPYC).", "r²SCAN+rVV10 relaxation of the stack in our DFT code, 16 runs (169 atoms): 132 to 255 s each on 16 vCPUs (AMD EPYC, Intel Xeon)."]}